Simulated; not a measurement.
{"formula": "Fr3Al2H9", "space_group": "P6_3/mmc", "property": "electric field gradients and quadrupole couplings", "method": {"name": "r²SCAN", "program": "dft", "known_error": "In our tests on 74 crystals, 83 quadrupole couplings of various elements lay typically 10% from the measured ones, and within 25% four times in five, though small ones can be far off."}, "notes": ["The gradients are for atoms at rest. Vzz is the tensor's principal value of largest size. A coupling is the size of eQVzz/h, for the isotope's tabulated quadrupole moment Q (Stone, IAEA, INDC(NDS)-0833, 2021). A site's number counts its element's sites in the structure's order.", "We haven't compared a gradient at Fr1 and Fr2 with measurement, so the known error doesn't cover it.", "Our tests had no ²H.", "The values leave out spin–orbit coupling.", "The remaining notes are on the crystal's structure and ground state.", "Nearly all the compounds of Fr from which the hull is built are copies of like elements' compounds, so a missing competing phase is likelier than usual.", "The gap in r²SCAN is typically 20 to 30% too narrow, by our tests."], "values": {"sites": {"Fr1": {"Vzz_1e21_V_per_m2": -5.58, "asymmetry": 0.0}, "Fr2": {"Vzz_1e21_V_per_m2": 9.18, "asymmetry": 0.0}, "Al": {"Vzz_1e21_V_per_m2": 1.07, "asymmetry": 0.0, "Vzz_axis": "along c", "isotope": "27Al", "quadrupole_coupling_size_MHz": 3.8, "highest_NQR_line_MHz": 1.14}, "H1": {"Vzz_1e21_V_per_m2": -0.4, "asymmetry": 0.16, "isotope": "2H", "quadrupole_coupling_size_MHz": 0.028, "highest_NQR_line_MHz": 0.022}, "H2": {"Vzz_1e21_V_per_m2": 0.69, "asymmetry": 0.04, "isotope": "2H", "quadrupole_coupling_size_MHz": 0.048, "highest_NQR_line_MHz": 0.036}}}, "structure": {"cell": {"a": 6.409, "c": 14.974}, "sites": [["Fr", "2b", 0, 0, 0.25], ["Fr", "4f", "1/3", "2/3", 0.0836], ["Al", "4f", "1/3", "2/3", 0.6635], ["H", "6h", 0.5473, 0.0946, 0.25], ["H", "12k", 0.2011, 0.4022, 0.6082]], "relaxed_in": "r²SCAN", "starting_structure": "a guess, made by putting other elements into another crystal's structure, with its cell estimated from like compounds, by learned potentials and a fit to DFT's volumes"}, "ground_state": {"method": "r²SCAN", "program": "dft", "energy_above_hull_meV_per_atom": 0, "magnetic_order": "none"}, "notes_on_the_results": {"notes": ["By Löwdin's projections, Al's p orbital along the axis of Vzz holds 0.63 electrons, and the two across it 0.74 each on average. These counts move charge from anions to cations, so they compare only between sites with like neighbours, and to about 0.03 electron. In our tests an imbalance of under 0.2 electron followed the gradient poorly."]}, "run_times": {"this_property": ["r²SCAN single point with electric field gradients (28 atoms, 108 k-points): 38 s on 4 vCPUs (Intel Xeon).", "r²SCAN single point (28 atoms, 108 k-points): 43 s on 4 vCPUs (Intel Xeon).", "Together these used 5.4 vCPU-minutes."]}}